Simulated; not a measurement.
{"property": "core-level binding energies and their shifts (XPS)", "surface": "bare TiN(100)", "species": "SiH4 (silane), adsorbed whole. Its Si is bonded to 1 N of the surface; 2 of its H are each bonded to 1 Ti of the surface.", "structure_from": "r²SCAN+rVV10 in our DFT code relaxed it, after a search with a learned potential. It's the lowest structure found in which the adsorbate stays whole, and its reactions, which may lead lower, weren't searched for. In that functional it lies at -0.84 eV from the clean slab and the free adsorbate.", "series": ["Core levels after adsorption of the hydrides of Si, P, S and Cl on bare TiN(100), changing the element", "Core levels after adsorption of the chlorosilanes on bare TiN(100), changing the number of Cl", "Core levels after adsorption of the methylsilanes on bare TiN(100), changing the number of methyl groups", "Core levels after adsorption of the dimethylaminosilanes on bare TiN(100), changing the number of amino groups", "Core levels after adsorption of SiHx on bare TiN(100), changing the number of H", "Core levels after adsorption of the compounds SiX4 on bare TiN(100), changing the ligands", "Core levels after adsorption of SiH4 on the bare (100) faces of cubic nitrides and carbides, changing the compound", "Core levels after adsorption of SiH4 on the metals, nitrides and oxides that meet in selective deposition, changing the surface"], "slab": "The slab was cut from the bulk crystal, with 4 atomic layers. The lowest 2 are held at the bulk's places. Here its cell has 52 Ti, 52 N, Si and 4 H in all, on 1.16 nm², which makes 0.86 of the added species per nm².", "definition": "A binding energy is the energy that takes one electron out of that atom's core shell, with the other electrons relaxed and the nuclei held, as in the main line of an X-ray photoelectron spectrum (XPS). It counts from the Fermi level. For a shift from a gas, the clean face's work function is added. A shift is this line less the other, so that a positive one is a higher binding energy. Its initial-state part is the change in the depth of the shell's Kohn–Sham level without a hole, and its final-state part is the rest, which is negative where the hole is better screened. Satellites, multiplets and vibrations are left out.", "method": "Plane-wave PAW DFT in VASP 6.6.1, in r²SCAN, RPBE and PBEsol, all on that one structure, with a cutoff of 450 eV, real-space projectors, Gaussian smearing of 0.15 eV, a Γ-centred 3×3 mesh, and the Coulomb kernel cut off across the vacuum. The PAW files are Ti_sv, N_GW, Si_GW and H. Each energy is the difference of two self-consistent total energies, with and without the hole (ΔSCF). The hole is spherical and has no spin, and the rest of the core is frozen. The runs have no spin. The electron goes to the Fermi level. Our own classical correction, for a charge and its mirror image with the calculated dipole, takes out the repulsion of the hole's periodic images. Charges are Bader's, from critic2, and count the hole's own. They're only a rough guide to a shift, since a hole makes its atom's basin swell, and the border between two atoms of one element moves easily. So a species' gain of Bader electrons overstates what the hole draws from the slab, most of all where its atom is bonded to the surface. A bond here is a distance within about 0.4 Å of the sum of two covalent radii.", "scale": "The calculation gives only differences, so each functional is made to match one measured line of each element, which no shift depends on: Si 2p3/2 at 107.1 eV in SiH4 gas (our estimate from the 107.3 eV that Ozaki et al., 2016 give for Si 2p, which we take for the doublet's centre); N 1s at 405.52 eV in NH3 gas (as given by Jana and Herbert, 2023); Ti 2p3/2 at 453.8 eV from the Fermi level in titanium (as given by the X-Ray Data Booklet).", "known_errors": "Our lab check was on faces of metals, clean and with atoms or small molecules. r²SCAN missed 19 measured shifts of the substrate's own top atoms by 0.07 eV on average, or 20% of their mean size (RPBE by 0.06 eV and PBEsol by 0.06 eV), and by 0.1 at most, and had the right sign in 15 of the 15 of 0.2 eV or more. It missed 34 binding energies by 0.20 eV on average, or 0.05% (RPBE by 0.26 eV and PBEsol by 0.27 eV), and by 0.7 at most. In a change of those from one species or surface to another it missed by 0.29 eV, or 23% of the changes' mean size. That met our own marks. It had no case like this one, with such a species on this sort of substrate, so these values' errors may be larger. The scale of Ti is set in a metallic crystal, and carries over to other materials less well. On such scales r²SCAN's binding energies of gases were off from measurements by -0.1 to +0.1 eV for Sn, -1.2 to -0.3 eV for Ti, -1.1 to -0.3 eV for Cr, +0.3 to +0.4 eV for Fe and +0.2 to +0.9 eV for Co (at most 0.3%), and no other element was tested. A distance between such a line and another element's has that error too, and shifts between like compounds should be surer. On the molecules by which we chose the PAW files, r²SCAN's shifts differed on average from those of all-electron PySCF, whose whole core relaxes, by 0.18 eV for Si (7%; 6 molecules; 0.11 eV in the final-state part alone), 0.04 eV for N (1%; 8 molecules; 0.02 eV in the final-state part alone) and 0.09 eV for Ti (3%; 3 molecules; 0.10 eV in the final-state part alone). In tests on Al, Cu or Ru, a line moved by 0.02 eV on average and 0.07 at most with the holes twice as far apart, at the same coverage (6 holes, in PBEsol); by 0.01 eV on average and 0.02 at most with a finer k-mesh (6 holes, in PBEsol); by 0.04 eV on average and 0.14 at most with a cutoff of 600 eV and exact projectors (6 holes, in r²SCAN). At the top of a tall species the holes' distance moved one by 0.11 eV. No thicker slab of a metal was tested. No shift of a surface species from a free molecule was checked against measurements, and such a one also has the error of the face's vacuum level. The lines are for this coverage, and include the field of the species in the other cells. In three PBEsol tests outside metals, a quarter of the coverage moved a line by 0.14 to 0.37 eV, or 14 to 27% of the species' change to the vacuum level. A line also depends on its structure: bonds 0.02 Å shorter moved one molecule's Hf 4f by 0.22 eV.", "substrate": {"about": "Its own lines are of a hole in a supercell of 128 atoms of the bulk crystal, at the slab's calculated lattice. The scales' crystals have lattices of their own, so even a pure metal's line can differ a little from the one that sets its scale.", "binding_energy_eV": {"Ti 2p3/2": {"r²SCAN": 454.73, "RPBE": 454.75, "PBEsol": 454.76}, "N 1s": {"r²SCAN": 397.22, "RPBE": 397.22, "PBEsol": 397.43}}, "clean_face's_work_function_eV": {"r²SCAN": 2.71, "RPBE": 2.63, "PBEsol": 2.91}, "work_function_with_the_species_in_r²SCAN_eV": 3.08}, "lines": [{"line": "Si 2p3/2", "atom": "Si1", "which_is": "Si in SiH4, bonded to 4 H, and to N of the surface", "atoms_like_it_with_itself": 1, "bond_lengths_ang": {"H": [1.51, 1.51, 1.66, 1.66], "surface N": [1.75]}, "height_over_the_clean_face's_outermost_heavy_atom_ang": 1.7, "binding_energy_eV": {"r²SCAN": 101.47, "RPBE": 101.36, "PBEsol": 101.28}, "shifts": [{"from": "free SiH4's Si bonded to 4 H", "eV": {"r²SCAN": -2.92, "RPBE": -3.12, "PBEsol": -2.91}, "initial-state_part_in_r²SCAN_eV": 0.17, "final-state_part_in_r²SCAN_eV": -3.09}], "in_r²SCAN": {"bader_charge_without_and_with_the_hole_e": [2.71, 1.81], "species'_gain_of_bader_electrons_with_the_hole": 0.77, "correction_for_the_hole's_images_already_included_eV": -0.01}}, {"line": "N 1s", "atom": "N2", "which_is": "surface N bonded to 5 Ti, and to Si of the species", "atoms_like_it_with_itself": 1, "bond_lengths_ang": {"Ti": [2.15, 2.21, 2.21, 2.23, 2.24], "species Si": [1.75]}, "height_over_the_clean_face's_outermost_heavy_atom_ang": 0.0, "binding_energy_eV": {"r²SCAN": 397.52, "RPBE": 397.48, "PBEsol": 397.68}, "shifts": [{"from": "the substrate's own line", "eV": {"r²SCAN": 0.3, "RPBE": 0.26, "PBEsol": 0.24}, "initial-state_part_in_r²SCAN_eV": 0.02, "final-state_part_in_r²SCAN_eV": 0.28}], "in_r²SCAN": {"bader_charge_without_and_with_the_hole_e": [-2.03, -1.64], "correction_for_the_hole's_images_already_included_eV": 0.0}}, {"line": "Ti 2p3/2", "atom": "Ti3", "which_is": "surface Ti bonded to H and 5 N", "atoms_like_it_with_itself": 2, "bond_lengths_ang": {"H": [1.95], "N": [2.03, 2.07, 2.12, 2.14, 2.21]}, "height_over_the_clean_face's_outermost_heavy_atom_ang": -0.1, "binding_energy_eV": {"r²SCAN": 454.83, "RPBE": 454.82, "PBEsol": 454.81}, "shifts": [{"from": "the substrate's own line", "eV": {"r²SCAN": 0.1, "RPBE": 0.07, "PBEsol": 0.05}, "initial-state_part_in_r²SCAN_eV": 0.17, "final-state_part_in_r²SCAN_eV": -0.07}], "in_r²SCAN": {"bader_charge_without_and_with_the_hole_e": [1.83, 1.45], "correction_for_the_hole's_images_already_included_eV": 0.0}}], "agreement_of_the_functionals": {"shifts_whose_sign_they_agree_on": 2, "shifts_whose_sign_they_disagree_on": 0, "other_shifts_within_0.1_eV_of_zero_in_one_or_more": 1, "their_mean_span": "0.11 eV, or 10% of the shifts' mean size"}, "clean_face's_top_atoms'_binding_energies_in_r²SCAN_eV": ["N bonded to 5 Ti, 0.0 Å deep: 396.83", "Ti bonded to 5 N, 0.2 Å deep: 454.80", "N bonded to 6 Ti, 2.2 Å deep: 397.44", "Ti bonded to 6 N, 2.2 Å deep: 454.55"], "structure": {"about": "In Å, with z along the outward normal. The atoms with lines are numbered, and the rest of the species and the slab's nearest atoms follow.", "cell_ang": [[10.77, 0.0, 0.0], [0.0, 10.77, 0.0], [0.0, 0.0, 19.0]], "atoms": ["Si1 0.00 0.00 0.00", "N2 -0.02 0.00 -1.75", "Ti3 0.41 -2.18 -1.83", "H 0.32 -1.63 0.04", "H -0.32 1.63 0.04", "H 1.35 0.26 0.63", "H -1.31 -0.26 0.71", "Ti -0.44 2.17 -1.83", "N 0.82 -4.16 -1.75", "N 0.39 -2.07 -3.90", "N -1.69 -2.49 -1.78", "N 2.48 -1.66 -1.78", "Ti -0.02 0.00 -3.90", "Ti -2.21 -0.43 -1.91", "Ti 2.17 0.43 -1.91", "N 1.66 2.49 -1.78", "N -2.52 1.65 -1.78", "Ti 0.81 -4.13 -3.92", "Ti -1.27 -4.58 -1.91", "Ti -1.66 -2.48 -3.91", "Ti 2.89 -3.73 -1.91", "Ti 2.44 -1.66 -3.91", "N -0.43 2.07 -3.90", "N -2.09 -0.42 -3.91", "N 2.05 0.41 -3.91", "N -0.85 4.15 -1.75", "N -1.26 -4.56 -3.90", "N 2.88 -3.73 -3.91"]}, "run_times": ["the ground state of a slab in VASP, in PBEsol and then RPBE and then r²SCAN (109 atoms): 2,075 s on 16 vCPUs (AMD EPYC).", "a core hole of a slab in VASP, in PBEsol and then RPBE and then r²SCAN, 3 runs (109 atoms): 2,002 to 3,090 s each on 16 vCPUs (AMD EPYC)."]}